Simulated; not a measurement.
{"formula": "ZnPdP2O7", "space_group": "Imma", "property": "orbital make-up of the electronic states", "method": {"name": "r²SCAN, with Löwdin's projections of the states", "program": "our DFT code", "known_error": "In our tests on 61 crystals, our DFT code and VASP agreed within 0.05 eV on a centre and 1 point on a share nine times in ten, but another choice of orbitals often changes a share by 10 to 60% of itself, and typically moves a centre by 0.1 eV, or by 0.3 for an early metal's d and 0.7 for a metal's p."}, "notes": ["Our DFT code projects the states on free atoms' orbitals, made orthogonal by Löwdin's method, and our own script averages over energy, so counts and shares are approximate.", "A shell's centre is the mean energy of the middle 80% of its filled states, over all its element's atoms, and its marks are the means around their 10% and 90% points. Its count includes its share of the bonds, so a formally empty shell has one too.", "What a shell has below the lowest energy that is counted, as in the 2s bands of N, O and F, is left out, so its count can be short.", "In our tests against measurement (in arXiv:1505.05245 and arXiv:2007.11150), r²SCAN put the d states of Zn and Cd 1.6 to 3.2 eV too high.", "Energies are from the valence-band top, and states are counted down to −12 eV, or −17 for Zn 3d. A shell may have gaps between its marks, so its centre is a mean and needn't be a level. Weight in a distant band can pull a mark far out, and the centre too.", "The shares of the highest filled and the lowest empty state are means over any states that are degenerate with them. Those within 0.3 eV can differ, since a flatter band nearby can outweigh that state.", "The rest of the states lies in shells that aren't named, such as most elements' outer s, or in no orbital, as between the atoms. Most metals' empty p shells aren't projected on, so their neighbours' counts and shares take in part of that weight.", "The remaining notes are on the crystal's structure and ground state.", "The gap of an oxide of Zn, Cd, In or tetravalent Sn in r²SCAN is often half the real one."], "structure": {"cell": {"a": 5.778, "b": 12.225, "c": 6.86}, "sites": [["Zn", "4a", 0, 0, 0], ["Pd", "4c", 0.25, 0.25, 0.25], ["P", "8h", 0, 0.1334, 0.5807], ["O", "4e", 0, 0.25, 0.688], ["O", "8h", 0, 0.0463, 0.7313], ["O", "16j", 0.2237, 0.1308, 0.4567]], "relaxed_in": "r²SCAN", "starting_structure": "a calculated one from the Materials Project"}, "values": {"filled_shells": {"Zn 3d": {"electrons_per_atom": 9.9, "centre_eV": -6.24, "lower_mark_eV": -7.5, "upper_mark_eV": -4.3}, "Pd 4d": {"electrons_per_atom": 8.6, "centre_eV": -3.02, "lower_mark_eV": -6.7, "upper_mark_eV": -1.3}, "P 3p": {"electrons_per_atom": 1.0, "centre_eV": -7.55, "lower_mark_eV": -9.2, "upper_mark_eV": -4.1}, "O 2p": {"electrons_per_atom": 4.9, "centre_eV": -5.32, "lower_mark_eV": -8.7, "upper_mark_eV": -2.8}}, "shares_within_0.3_eV_of_the_valence_band_top_percent": {"Pd 4d": 79, "O 2p": 15, "the rest": 6}, "shares_within_0.3_eV_of_the_conduction_band_bottom_percent": {"Pd 4d": 56, "O 2p": 31, "P 3p": 3, "the rest": 10}, "shares_of_the_highest_filled_state_percent": {"Pd 4d": 78, "O 2p": 17, "the rest": 5}, "shares_of_the_lowest_empty_state_percent": {"Pd 4d": 58, "O 2p": 26, "P 3p": 4, "the rest": 13}}, "ground_state": {"method": "r²SCAN", "program": "our DFT code", "energy_above_hull_meV_per_atom": 30, "magnetic_order": "none"}, "notes_on_the_results": {"notes": ["The remaining notes are on the crystal's structure and ground state.", "The crystal's relaxation began in space group Pnma with 44 atoms in the primitive cell, and ended within 0.03 Å of the higher symmetry of space group Imma."]}, "run_times": {"this_property": ["Our DFT code, r²SCAN single point with density of states (22 atoms, 6×6×6 k-mesh, 11×11×11 k-mesh for the density of states): 30 s on 16 vCPUs (AMD EPYC)."]}}